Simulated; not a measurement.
{"formula": "BiInV2O8", "space_group": "P-3m1", "property": "refractive index and optical absorption", "method": {"name": "r²SCAN by independent particles, moved to HSE06's gap, without excitons, local fields, phonons or spin–orbit coupling", "program": "dft", "known_error": "In our tests on 54 crystals with direct gaps over 1.2 eV, it missed the refractive index measured below the gap by 3% on average, while Abbe numbers were about a quarter too high, and absorption near the edge was often only half the measured."}, "notes": ["If p, d or f levels of Bi form a band edge, spin–orbit coupling mixes them, which can shrink the spread between polarisations.", "The onsets share the error of HSE06's gap. In our tests on 35 oxides of early transition metals to which it gave over 4 eV, HSE06's gap was always wider than the measured one, mostly an edge of absorption, by 1.0 eV on average.", "The remaining notes are on the crystal's structure and ground state.", "With spin–orbit coupling a gap in r²SCAN is usually too narrow, so it needn't be nearer the real one than the gap without."], "caution": "Some of these results are doubtful; see the notes after them.", "structure": {"cell": {"a": 5.658, "c": 6.529}, "sites": [["Bi", "1a", 0, 0, 0], ["In", "1b", 0, 0, 0.5], ["V", "2d", "1/3", "2/3", 0.2037], ["O", "2d", "1/3", "2/3", 0.9563], ["O", "6i", 0.1618, 0.8382, 0.278]], "relaxed_in": "r²SCAN", "starting_structure": "a calculated one from the Alexandria database"}, "values": {"refractive_index_at_long_wavelengths": 2.07, "electronic_permittivity": 4.29, "refractive_index_at_589_nm": 2.14, "refractive_index_at_589_nm_by_polarisation": {"across c": 2.11, "along c": 2.19}, "birefringence_at_long_wavelengths": 0.09, "birefringence_at_589_nm": 0.079, "abbe_number": 22, "onset_of_direct_absorption_at_1_per_μm_eV": 4.32, "onset_above_band_gap_eV": 0.23, "onset_of_direct_absorption_at_10_per_μm_eV": 4.43, "direct_absorption_at_589_nm_per_μm": 0, "efficiency_of_an_ideal_solar_cell_0.5_μm_thick_by_direct_absorption_percent": 0.0}, "ground_state": {"method": "r²SCAN", "program": "dft", "energy_above_hull_meV_per_atom": 87, "magnetic_order": "none"}, "notes_on_the_results": {"notes": ["Every transition is moved up by 0.93 eV, which makes the least direct gap 4.32 eV, as in HSE06. The band gap in HSE06 is 4.09 eV, and without phonons nothing is absorbed between the two.", "The transition across r²SCAN's least direct gap, at A, is allowed: its Kane energy 2|p|²/m is 1.55 eV, as a mean over polarisations (2.3 across c and 0.00 along c). That is summed over the 2 transitions within about 0.03 eV of the lowest.", "Some polarisation reaches 1 per μm at 4.32 eV, and at 4.46 eV all of them do, a spread of 0.13 eV. By axis, it is first reached at 4.32 eV across c and 4.46 eV along c.", "Up to 11 eV, the mean ε₂, smoothed by 0.1 eV, has peaks of 2.9 at 4.7 eV and 10 at 7.5 eV.", "Spin–orbit coupling, which is left out, narrows the least direct gap by 0.64 eV, and may move the onsets by as much.", "The remaining notes are on the crystal's structure and ground state.", "Without spin–orbit coupling, a wide gap in r²SCAN of an oxide of Bi is typically within about 10% of the measured edge of absorption."]}, "run_times": {"this_property": ["HSE06 single point with band energies (12 atoms, 36 k-points, bands at 3 k-points): 16 s on 16 vCPUs (AMD EPYC).", "r²SCAN single point with independent-particle optics (12 atoms, 5×5×5 k-mesh, 100 bands, k·p interpolation between the k-points): 37 s on 4 vCPUs (AMD EPYC).", "r²SCAN single point with independent-particle optics (12 atoms, 5×5×5 k-mesh, 1 k-point for the optics, 30 empty bands): 11 s on 4 vCPUs (AMD EPYC).", "Together these used 7.5 vCPU-minutes."]}}